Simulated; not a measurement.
{"formula": "MgGaF5", "space_group": "C222_1", "property": "point defect", "of": {"defect": "Ga on Mg's site"}, "method": {"name": "r²SCAN supercell at one k-point, searched from several starting structures in PBEsol, relaxed in VASP, given its energies by single points in our DFT code, corrected for its size, and set against HSE06's band edges", "program": "VASP 6.6.1 for the supercells' structures, with our DFT code for their energies, our DFT code for the band edges and the permittivity, and pydefect 0.10.1 for the correction", "known_error": "This sort of defect wasn't checked systematically, but donors' levels deeper than 0.1 eV were 0.4 eV from measured ones on average, and anion vacancies' 0.6 eV; formation energies were 0.5 eV off for Schottky and Frenkel pairs, nearly all in halides, and a like calculation of neutral oxygen vacancies was 0.8 eV off. All those tests but the oxygen vacancies' had VASP's energies for the supercells, and not our DFT code's. The cells weren't relaxed again in our DFT code, which would usually change the energies only slightly. A capture's relaxation and emission peak are more sensitive to that."}, "notes": ["Charges from +1 to −1 were calculated, in a supercell of 84 atoms whose images lie 10.0 Å apart. There, at one mean-value k-point, away from Γ, VASP relaxed eleven defect structures with PBEsol, and then, with r²SCAN, the best at each charge that the defect held. A relaxation stops, often at its first step in the second functional, once it is predicted to gain under 4 meV more in the first or 8 meV in the second, and that gain is counted. One that runs out of steps may have up to 50 meV left. The size correction (after Kumagai and Oba) uses a static permittivity of 5.5 to 6.5 by axis.", "The remaining notes are on the crystal's structure and ground state.", "The gap of a halide in r²SCAN is typically 25 to 35% too narrow, by our tests."], "caution": "Some of these results are doubtful; see the notes after them.", "structure": {"cell": {"a": 4.744, "b": 14.141, "c": 4.575}, "sites": [["Mg", "4b", 0, 0.1887, 0.25], ["Ga", "4b", 0, 0.4083, 0.25], ["F", "4a", 0.6626, 0, 0], ["F", "8c", 0.1716, 0.3026, 0.0338], ["F", "8c", 0.1953, 0.1018, 0.9973]], "relaxed_in": "r²SCAN", "starting_structure": "a calculated one, made by putting other elements into a structure from the Materials Project or the Crystallography Open Database and relaxing it with the learned potential PET-OMat"}, "values": {"host_band_gap_eV": 8.34, "stable_charges": [1, -1], "transition_levels": [{"charges": "+1/-1", "above_valence_band_eV": 6.99, "below_conduction_band_eV": 1.35}], "formation_energy_with_fermi_level_at_valence_band_top_eV": {"+1": -5.23, "0": 1.91, "-1": 8.75}, "formation_energy_with_fermi_level_in_mid_gap_eV": -1.06, "growth_for_these_energies": {"favours_the_defect": "most", "chemical_potentials_from_elements_at_0_K_eV": {"Ga": 0.0, "Mg": -3.77}, "in_equilibrium_with": ["the phases into which the crystal would decompose, in its place", "elemental Ga", "solid GaF₃ from the Materials Project", "solid MgF₂ from the Materials Project"]}, "opposite_growth": {"chemical_potentials_from_elements_at_0_K_eV": {"Ga": -8.34, "Mg": -9.33}, "in_equilibrium_with": ["the phases into which the crystal would decompose, in its place", "F₂ gas at 1000 K and 1 bar", "solid GaF₃ from the Materials Project", "solid MgF₂ from the Materials Project"], "adds_to_formation_energy_eV": 2.78}, "capture_of_a_carrier": {"charge_before": -1, "captures": "hole", "zero_phonon_line_eV": 6.84, "relaxation_energy_eV": 1.8, "mean_phonon_energy_meV": 53, "huang_rhys_factor": 34.0, "classical_barrier_to_nonradiative_capture_eV": 3.51, "emission_peak_if_radiative_eV": 5.03, "emission_width_at_300_K_eV": 0.83}}, "ground_state": {"method": "r²SCAN", "program": "our DFT code", "energy_above_hull_meV_per_atom": 17, "magnetic_order": "none"}, "notes_on_the_results": {"notes": ["Aligned by the mean electrostatic potential, HSE06's valence-band top lies 1.14 eV below r²SCAN's, and its conduction-band bottom 0.41 eV above r²SCAN's, whose gap is 6.79 eV with the supercell's settings. Unless it is said below, a deep level stays put while those edges move, so its depth changes by that edge's shift.", "The formation energies and levels are from single points in our DFT code with r²SCAN, at the same k-point, on the structures that VASP relaxed: the perfect cell's and the defect's at charges of +1, 0 and −1. The elements' energies are our DFT code's too, as the chemical potentials are. The structures, the spins, the orbitals that decide which states count and the relaxation that follows a capture are VASP's. So are r²SCAN's own gap and band edges above, and the energy by which the perfect crystal traps a carrier, which therefore compares only roughly with the energies here.", "The level (+1/−1) takes more than one electron at once (negative U), and there the charge 0 lies 0.15 eV higher.", "At a charge of +1, it has 6 F at 1.86 to 1.96 Å, where Mg had 6 F at 1.93 to 2.06 Å. At a charge of −1, it has 6 F at 2.14 to 2.53 Å, where Mg had 6 F at 1.93 to 2.06 Å.", "These energies put the crystal 17 meV per atom above its competing phases of other formulas, which is within the functional's error, so it is taken as level with them, which narrows the chemical potentials' range or fixes them.", "At a charge of −1 the defect can capture a hole from the valence-band top, which frees 6.84 eV. The atoms then move, by 3.0 amu^½ Å in mass-weighted distance, and give 1.80 eV to phonons, so the emission peaks at 5.03 eV. Of that relaxation, 0.61 eV is the correction for the cell's size, mostly for the ions' polarisation beyond it. The motion and its forces are only those within the cell. By the forces that set off that motion, the phonons' mean energy is 53 meV, and so the Huang–Rhys factor is 34. That makes the band 0.73 eV wide at half its height in the cold, and 0.83 eV at 300 K. The two states' parabolas cross 3.5 eV up, which is the classical barrier to capture without light. Any error in HSE06's gap passes into these energies. This capture is at the level (0/−1), 6.84 eV above the valence-band top and 1.50 eV below the conduction-band bottom. That isn't among the levels above, since the state at a charge of 0 misses being stable by 0.15 eV where it comes nearest. In that state, with one unpaired electron and 57% of the atoms' spin on one Ga, it has 6 F at 1.98 to 2.20 Å, where Mg had 6 F at 1.93 to 2.06 Å. Stiff modes rule the phonons' mean energy, so the Huang–Rhys factor is a lower bound. The hole is taken from its band's edge, though by this method it first traps itself in this crystal, by 1.87 eV, which would lower the zero-phonon line by as much. In our tests in GaN, this method's emission peaks were 0.15 to 0.9 eV too low.", "F₂ is taken as no richer than at 1000 K and 1 bar, and all else is at 0 K. With the Fermi level less than 5.23 eV above the valence-band top its energy is below zero, so it would form until it had pushed the Fermi level back.", "Only the nearest neighbours are listed, so longer bonds may be left out. HSE06 often makes so wide a gap too narrow, by a few tenths of an eV or, in the widest, by over 2 eV, so levels may lie further from one edge or both than is given, and one just inside the true gap may be missed. The edges' error also passes into the formation energies of charged states, and of those with a shallow or localised carrier."]}, "run_times": {"this_property": ["Our DFT code, r²SCAN single point (14 atoms, 75 k-points): 11 s on 4 vCPUs (Intel Xeon).", "Our DFT code, HSE06 single point (14 atoms, 36 k-points): 16 s on 16 vCPUs (AMD EPYC).", "Our DFT code, r²SCAN single point with band energies (14 atoms, 144 k-points, bands at 4 k-points): 12 s on 4 vCPUs (AMD EPYC).", "Our DFT code, r²SCAN DFPT Γ-point phonons, permittivity and Born charges with their ground state (14 atoms, 75 k-points, further k-points of its own for the field's response): 27 s on 16 vCPUs (AMD EPYC).", "pydefect, finite-size charge corrections, 11 runs: 2 to 3 s each on 4 vCPUs (AMD EPYC), summing to 23 s.", "Our DFT code, r²SCAN single point, 4 runs (84 atoms, 1 k-point): from 20 s to 43 s (spin-polarised) on 4 vCPUs (Intel Xeon), summing to 1.8 min.", "Its runs, timed or not, include those on the perfect crystal, and any on an element, but not those behind its hull of competing phases."]}}